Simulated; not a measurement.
{"formula": "VIrSn", "space_group": "F-43m", "property": "infrared spectrum", "method": {"name": "r²SCAN, from the harmonic vibrations at Γ and the Born charges", "program": "dft", "known_error": "In our tests of r²SCAN on 200 measured infrared and Raman lines of 41 crystals, half of the frequencies were within 1.6% and nine in ten within 7%, soft ones worst, but no intensity was compared with a measurement."}, "notes": ["By symmetry, the optical modes are 2T2, seen in both Raman and infrared spectra.", "The lines are at their harmonic, transverse frequencies. Stability away from Γ wasn't calculated. Intensities are areas, averaged over directions and for a mole of the formula as it's written. A relative one has the largest as 100. Only the main shares of the kinetic energy are given.", "The values leave out spin–orbit coupling.", "The remaining notes are on the crystal's structure and ground state.", "In an intermetallic compound, boride, carbide or silicide of a transition metal, the gap in r²SCAN can be too wide as well as too narrow."], "structure": {"cell": {"a": 6.05}, "sites": [["V", "4a", 0, 0, 0], ["Ir", "4c", 0.25, 0.25, 0.25], ["Sn", "4b", 0.5, 0.5, 0.5]], "relaxed_in": "r²SCAN", "starting_structure": "a calculated one from the Alexandria database"}, "values": {"infrared_active_lines": 2, "strongest_line_cm-1": 195, "its_intensity_km_per_mol": 1785, "total_intensity_km_per_mol": 2099, "highest_polar_longitudinal_frequency_cm-1": 249, "lines": [{"frequency_cm-1": 195, "symmetry": "T2", "relative_intensity": 100, "raman_active": true, "kinetic_energy": "V 84%"}, {"frequency_cm-1": 204, "symmetry": "T2", "relative_intensity": 18, "raman_active": true, "kinetic_energy": "Sn 66%, Ir 33%"}]}, "ground_state": {"method": "r²SCAN", "program": "dft", "energy_above_hull_meV_per_atom": 40, "magnetic_order": "none"}, "notes_on_the_results": {"notes": ["The Born charges, as means over directions and each element's atoms, are 4.81 for V, −6.69 for Ir and 1.88 for Sn. A flat surface's strongest phonon polariton, at which the permittivity is −1, lies at 247 cm⁻¹."]}, "run_times": {"this_property": ["r²SCAN DFPT Γ-point phonons, permittivity and Born charges with their ground state (3 atoms, 432 k-points, further k-points of its own for the field's response): 33 s on 4 vCPUs (Intel Xeon)."]}}